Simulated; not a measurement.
{"material": "amorphous SiO₂/largely crystalline HfO₂ with an oxide layer of 50% Lu and 50% Mg", "family": "dipole layers between amorphous silica and largely crystalline hafnia", "design": {"dopant": "Mg", "codopant": "Lu", "share": 50}, "added_cations_1e14_per_cm2": {"Lu": 3.63, "Mg": 3.63}, "method": "Learned potentials made this structure. NEP89 quenched the two films, and PET-MAD relaxed them, and then, with every mass set to 25 u, melted the middle of the stack at 5000 K, held it at 3200 K for 4.5 ps, cooled it to 1400 K in 9 ps and then to 100 K, and relaxed it. r²SCAN at 500 eV (PAW, Γ point, dipole correction) then relaxed it for up to 12 steps, towards 0.12 eV/Å. Atoms tagged 0 stayed where the potentials put them, and those tagged 2 moved as one body. The undoped stacks' and crystalline oxides' values were calculated beforehand in the DFT code, with the same PAW files. A threshold shift is the vacuum step of a blank, which is the same stack with a layer of HfO₂, less this stack's.", "check_against_measurements": "This method missed its check: for six elements, differences between mean shifts were 0.32 V off, where 0.25 was allowed and predicting no change gives 0.44. That supports a large change's direction, and not its size. The other quantities are unchecked. No measured shift was compared for Lu.", "limits": "There is no silicon channel, gate metal or fixed charge, and the layer was put at the interface by hand. The potentials have no explicit long-range electrostatics. PET-MAD's energies favour large dipoles more than r²SCAN's do, so it probably exaggerates differences between layers. The slab's free faces can set its gap. The melt's height is fixed by an assumed volume for each oxide, which the added thickness mostly repeats.", "note": "This is one small glass. Its step scatters from glass to glass by 0.6 to 1.2 V, depending on the layer, so only the mean of many is a prediction. A state's shares are as the DFT code divides it among the atoms, and another division would give other shares.", "zero_of_the_shifts": "The blank only adds HfO₂ to HfO₂, which should shift nothing, yet its vacuum step lies 0.26 ± 0.05 V from that of the stack with no layer, for an unknown cause. So the zero of these shifts is unsure by about that much, and those from the blank were mostly more negative than the measured ones.", "threshold_shift_of_all_cells_V": {"mean": -0.289, "standard_error": 0.077, "cells": 128, "mean_from_the_stack_with_no_layer": -0.025}, "r2SCAN": {"vacuum_step_hafnia_less_silica_eV": -0.39, "slab_gap_eV": 4.308, "highest_filled_state_shares": {"O": 0.95, "Si": 0.0, "Hf": 0.05, "Lu": 0.0, "Mg": 0.0}, "lowest_empty_state_shares": {"O": 0.61, "Si": 0.3, "Hf": 0.05, "Lu": 0.01, "Mg": 0.03}, "threshold_shift_V": -0.576, "largest_force_left_eV_per_angstrom": 0.11, "dopants": {"Lu": {"effective_coordination_number": 5.63, "oxygen_bond_angstrom": 2.21, "share_of_its_oxygens_on_Si": 0.39, "share_of_its_oxygens_on_Hf": 0.7}, "Mg": {"effective_coordination_number": 4.06, "oxygen_bond_angstrom": 2.035, "share_of_its_oxygens_on_Si": 0.67, "share_of_its_oxygens_on_Hf": 0.4}}, "Si_O_Si_bridges": 40, "oxygens_on_one_Si": 16, "O_O_bonds": 0}, "HSE06_on_that_structure": {"vacuum_step_hafnia_less_silica_eV": -0.49, "slab_gap_eV": 5.326}, "structure_from_the_learned_potentials": {"cell_angstrom": [10.5, 10.5, 29.0], "elements": "O Si Si Si O O O Si O O O O O O O Si O O Si Si O O Si O O Si O O Si O Si O Si O Si O O O Si O O O O O Si Si O O O Si O O O O Si O O Si O O O O O Si O Si O Si Si Si O O O O Hf O O O Hf Hf O Hf O Hf Hf O O Hf O O O O Hf O O O O Hf Hf O O O Hf O O Hf O O O O Hf O Hf Hf O O Hf Hf Hf O O O O O O O O O Hf O O Hf Hf Hf Hf O O O O Hf O O O O Lu Mg O Mg Lu Lu O O O O O O O Lu Mg O O Mg", "tags": "000101011001010100111011011100010111100000010000100101010111101011000101121212111112222212121112122222221121222112121211212212111121221211222111111111111111111111", "positions_angstrom": [[7.743, 0.365, 5.786], [9.655, 6.299, 8.404], [7.18, 1.645, 6.661], [10.191, 7.44, 11.17], [1.966, 5.513, 5.988], [2.73, 3.885, 9.973], [10.245, 7.582, 7.619], [2.263, 9.225, 10.551], [1.755, 0.167, 11.102], [6.762, 8.245, 5.591], [7.498, 1.3, 8.239], [0.09, 2.133, 11.246], [8.402, 5.485, 7.754], [5.714, 9.937, 12.93], [0.429, 5.288, 8.326], [5.853, 0.586, 14.134], [3.124, 0.401, 7.012], [3.268, 7.054, 7.75], [7.031, 5.8, 15.142], [3.054, 3.913, 11.568], [10.129, 6.249, 12.229], [9.973, 4.476, 6.034], [5.226, 6.086, 11.385], [5.604, 7.49, 12.146], [5.882, 6.712, 7.578], [2.464, 7.704, 14.654], [8.987, 8.484, 11.727], [7.315, 10.124, 10.373], [1.796, 0.036, 7.882], [5.55, 1.588, 6.461], [4.544, 6.226, 8.336], [3.717, 8.382, 13.842], [3.195, 3.532, 8.428], [9.374, 6.809, 9.898], [10.137, 1.751, 12.797], [6.669, 1.975, 13.736], [9.446, 0.447, 15.649], [1.057, 1.199, 8.776], [6.973, 10.341, 8.788], [4.412, 6.795, 5.452], [4.245, 4.676, 7.954], [9.366, 8.758, 5.6], [4.045, 2.17, 8.537], [6.534, 5.199, 11.69], [7.913, 9.271, 6.18], [8.308, 4.665, 6.356], [7.144, 5.593, 5.553], [2.264, 9.379, 8.927], [0.942, 1.133, 13.616], [2.872, 6.86, 6.172], [5.365, 10.351, 8.43], [4.808, 6.474, 9.887], [7.734, 9.245, 7.829], [3.678, 8.97, 11.277], [6.051, 6.814, 5.967], [1.789, 3.825, 12.582], [7.751, 3.126, 6.331], [8.711, 10.047, 11.231], [7.224, 4.228, 15.624], [2.188, 6.202, 14.107], [1.144, 8.079, 10.926], [1.903, 3.441, 7.416], [9.621, 3.016, 13.666], [0.908, 4.65, 6.893], [3.949, 5.261, 11.973], [4.656, 8.761, 12.586], [0.64, 10.018, 6.911], [0.274, 8.526, 6.42], [4.538, 0.976, 7.579], [0.567, 0.93, 10.284], [1.712, 7.989, 5.782], [9.85, 10.36, 10.122], [8.239, 5.995, 14.092], [2.072, 5.804, 21.727], [9.631, 2.168, 19.429], [10.045, 2.309, 21.52], [3.71, 7.886, 18.878], [2.073, 9.305, 21.73], [1.514, 4.108, 18.11], [4.646, 5.893, 19.296], [3.707, 0.281, 19.027], [7.466, 7.641, 17.998], [4.311, 0.937, 14.452], [3.539, 9.303, 23.127], [6.203, 0.56, 22.025], [7.318, 2.312, 21.728], [4.79, 5.81, 21.543], [6.203, 7.558, 22.026], [0.491, 4.068, 19.928], [4.834, 0.557, 23.5], [5.491, 5.683, 14.471], [7.649, 4.06, 23.544], [9.994, 9.247, 19.284], [5.596, 4.061, 19.745], [8.928, 8.909, 17.457], [7.316, 9.31, 21.73], [2.245, 1.037, 16.146], [3.538, 2.303, 23.127], [8.795, 2.308, 23.108], [10.088, 7.559, 23.475], [7.647, 0.561, 23.543], [10.044, 5.808, 21.52], [3.538, 5.804, 23.125], [4.79, 9.309, 21.544], [0.936, 7.772, 19.882], [1.884, 7.404, 18.167], [2.39, 7.553, 23.544], [6.36, 9.404, 17.912], [2.391, 4.054, 23.543], [4.834, 7.555, 23.501], [0.959, 0.554, 22.008], [5.392, 2.234, 17.547], [9.458, 5.588, 19.469], [0.959, 4.053, 22.005], [6.015, 0.63, 19.982], [2.39, 0.553, 23.548], [7.889, 0.176, 17.021], [8.795, 5.807, 23.108], [0.786, 10.488, 15.333], [8.125, 2.166, 17.093], [10.089, 4.055, 23.476], [8.834, 7.579, 19.627], [10.086, 0.558, 23.476], [4.834, 4.057, 23.502], [6.046, 7.435, 19.753], [4.791, 2.31, 21.544], [0.627, 0.527, 19.93], [8.729, 0.406, 19.036], [5.048, 9.368, 19.401], [2.924, 2.762, 18.673], [2.073, 2.302, 21.73], [3.761, 5.313, 15.699], [0.958, 7.555, 22.006], [8.794, 9.308, 23.108], [4.705, 2.121, 19.387], [7.318, 5.809, 21.728], [7.877, 5.695, 18.198], [4.92, 5.303, 17.365], [7.649, 7.558, 23.542], [6.203, 4.059, 22.026], [10.044, 9.308, 21.52], [1.203, 8.694, 14.61], [1.041, 9.319, 17.717], [8.448, 3.732, 19.492], [0.436, 4.993, 13.698], [7.927, 6.521, 12.336], [8.989, 0.559, 12.485], [8.198, 2.517, 15.083], [5.567, 3.749, 13.321], [1.878, 0.833, 18.254], [0.359, 2.414, 17.89], [6.665, 0.066, 15.421], [2.726, 5.587, 18.928], [2.908, 7.325, 16.199], [4.002, 3.492, 14.82], [2.009, 4.48, 16.219], [0.315, 5.908, 17.976], [6.936, 3.808, 17.767], [4.082, 1.929, 16.132], [4.034, 2.732, 12.09], [6.962, 7.027, 16.172], [2.874, 2.065, 13.616]]}, "structure_after_r2SCAN": {"cell_angstrom": [10.5, 10.5, 29.0], "elements": "O Si Si Si O O O Si O O O O O O O Si O O Si Si O O Si O O Si O O Si O Si O Si O Si O O O Si O O O O O Si Si O O O Si O O O O Si O O Si O O O O O Si O Si O Si Si Si O O O O Hf O O O Hf Hf O Hf O Hf Hf O O Hf O O O O Hf O O O O Hf Hf O O O Hf O O Hf O O O O Hf O Hf Hf O O Hf Hf Hf O O O O O O O O O Hf O O Hf Hf Hf Hf O O O O Hf O O O O Lu Mg O Mg Lu Lu O O O O O O O Lu Mg O O Mg", "tags": "000101011001010100111011011100010111100000010000100101010111101011000101121212111112222212121112122222221121222112121211212212111121221211222111111111111111111111", "positions_angstrom": [[7.743, 0.365, 5.786], [9.655, 6.299, 8.404], [7.18, 1.645, 6.661], [10.079, 7.397, 11.206], [1.966, 5.513, 5.988], [2.601, 3.877, 9.907], [10.245, 7.582, 7.619], [2.129, 9.178, 10.538], [1.596, 0.114, 11.104], [6.762, 8.245, 5.591], [7.498, 1.3, 8.239], [-0.08, 2.121, 11.164], [8.402, 5.485, 7.754], [5.491, 9.894, 12.803], [0.429, 5.288, 8.326], [5.518, 0.53, 13.992], [3.124, 0.401, 7.012], [3.268, 7.054, 7.75], [6.58, 5.766, 14.996], [2.861, 3.888, 11.506], [9.956, 6.191, 12.254], [9.973, 4.476, 6.034], [5.045, 6.017, 11.411], [5.365, 7.388, 12.216], [5.882, 6.712, 7.578], [2.152, 7.737, 14.488], [8.954, 8.502, 11.708], [7.219, 10.061, 10.353], [1.796, 0.036, 7.882], [5.55, 1.588, 6.461], [4.544, 6.226, 8.336], [3.46, 8.454, 13.826], [3.195, 3.532, 8.428], [9.303, 6.761, 9.898], [9.88, 1.764, 12.696], [6.424, 1.871, 13.685], [8.936, 0.525, 15.517], [1.057, 1.199, 8.776], [6.973, 10.341, 8.788], [4.412, 6.795, 5.452], [4.245, 4.676, 7.954], [9.366, 8.758, 5.6], [4.045, 2.17, 8.537], [6.296, 5.038, 11.699], [7.913, 9.271, 6.18], [8.308, 4.665, 6.356], [7.144, 5.593, 5.553], [2.264, 9.379, 8.927], [0.604, 1.084, 13.543], [2.872, 6.86, 6.172], [5.365, 10.351, 8.43], [4.795, 6.455, 9.884], [7.734, 9.245, 7.829], [3.529, 8.88, 11.233], [6.051, 6.814, 5.967], [1.585, 3.756, 12.502], [7.751, 3.126, 6.331], [8.621, 10.013, 11.177], [6.722, 4.151, 15.438], [2.034, 6.23, 13.883], [1.034, 8.006, 10.884], [1.903, 3.441, 7.416], [9.343, 3.034, 13.546], [0.908, 4.65, 6.893], [3.701, 5.246, 11.887], [4.45, 8.689, 12.566], [0.64, 10.018, 6.911], [0.274, 8.526, 6.42], [4.538, 0.976, 7.579], [0.455, 0.91, 10.244], [1.712, 7.989, 5.782], [9.732, 10.358, 10.036], [7.857, 5.942, 14.052], [1.374, 5.752, 21.459], [8.953, 2.163, 19.09], [9.347, 2.257, 21.253], [3.028, 7.835, 18.738], [1.375, 9.253, 21.462], [0.881, 4.082, 17.751], [3.982, 5.86, 19.077], [3.06, 0.254, 18.804], [6.829, 7.609, 17.787], [3.972, 0.925, 14.221], [2.84, 9.251, 22.86], [5.505, 0.508, 21.758], [6.62, 2.259, 21.46], [4.092, 5.757, 21.276], [5.505, 7.506, 21.758], [-0.111, 4.027, 19.597], [4.135, 0.505, 23.232], [5.03, 5.609, 14.333], [6.951, 4.008, 23.276], [9.346, 9.212, 19.059], [4.95, 4.016, 19.514], [8.303, 8.892, 17.245], [6.617, 9.258, 21.463], [1.774, 0.871, 15.942], [2.84, 2.251, 22.86], [8.097, 2.256, 22.84], [9.389, 7.507, 23.207], [6.949, 0.509, 23.275], [9.346, 5.756, 21.253], [2.839, 5.751, 22.858], [4.092, 9.257, 21.276], [0.262, 7.711, 19.598], [1.263, 7.381, 17.894], [1.692, 7.501, 23.276], [5.738, 9.371, 17.714], [1.692, 4.002, 23.276], [4.136, 7.503, 23.233], [0.26, 0.502, 21.741], [4.9, 2.128, 17.356], [8.876, 5.581, 19.192], [0.26, 4.001, 21.738], [5.352, 0.581, 19.732], [1.692, 0.501, 23.281], [7.306, 0.156, 16.91], [8.097, 5.755, 22.84], [0.262, 10.351, 15.227], [7.653, 2.162, 17.107], [9.391, 4.003, 23.208], [8.177, 7.547, 19.399], [9.388, 0.506, 23.208], [4.136, 4.005, 23.234], [5.394, 7.38, 19.491], [4.093, 2.258, 21.277], [-0.031, 0.492, 19.648], [8.061, 0.339, 18.919], [4.391, 9.327, 19.16], [2.354, 2.763, 18.264], [1.375, 2.25, 21.462], [3.313, 5.269, 15.474], [0.26, 7.502, 21.738], [8.096, 9.256, 22.84], [4.071, 2.082, 19.134], [6.619, 5.757, 21.461], [7.352, 5.673, 17.886], [4.416, 5.29, 17.174], [6.95, 7.506, 23.275], [5.505, 4.007, 21.759], [9.345, 9.256, 21.253], [0.834, 8.65, 14.349], [0.418, 9.311, 17.372], [7.824, 3.76, 19.328], [0.312, 4.86, 13.779], [7.897, 6.082, 12.222], [8.753, 0.584, 12.384], [7.952, 2.438, 15.028], [5.27, 3.616, 13.352], [1.261, 0.831, 18.02], [-0.238, 2.39, 17.57], [6.142, -0.05, 15.338], [2.105, 5.536, 18.554], [2.414, 7.315, 16.06], [3.561, 3.417, 14.763], [1.327, 4.503, 15.782], [-0.281, 5.886, 17.658], [6.338, 3.803, 17.609], [3.597, 1.768, 15.954], [3.817, 2.682, 12.0], [6.393, 7.04, 15.944], [2.507, 1.944, 13.391]]}, "run_times": ["melt and quench of 2 cells with the learned potential PET-MAD, 64 runs (162 atoms): 2,270 to 4,951 s each on 4 vCPUs (AMD EPYC, Intel Xeon).", "r²SCAN relaxation, 128 runs (162 atoms): 87 to 965 s each on 16 vCPUs (AMD EPYC, Intel Xeon).", "HSE06 single point, 4 runs (162 atoms): 624 to 1,263 s each on 16 vCPUs (AMD EPYC, Intel Xeon)."]}